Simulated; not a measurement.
{"formula": "Cs3Ac2NpS6", "space_group": "C2/m", "property": "relaxed structure and formation energy", "method": {"name": "r²SCAN+rVV10", "program": "dft", "known_error": "On compounds of Pa to Cm in our tests, with or without rVV10, it missed over 50 measured formation enthalpies by 0.07 to 0.08 eV per atom and 147 volumes by 2.2% on average."}, "notes": ["A learned potential took the relaxation's first steps, and DFT finished it. No distortion of lower symmetry was looked for, except any that an order of spins or orbitals brings, so the crystal may be unstable against one.", "The values with spin–orbit coupling rest on a further run, with no atom moved and the spins started along c. All the others leave it out. With Pa to Cm we haven't tested the coupling's effect on the formation energy against measurement, and it can differ much between functionals and between programs.", "The hull is built from a list of measured and predicted phases of these elements, in the same method. Most of those were relaxed by a learned potential and then loosely by DFT, which in a few left the potential's cell as it was.", "In our tests the cohesive energies of Th to Cm missed by up to 1 eV per atom.", "A label such as Cs1 counts that element's sites, in the structure's order.", "The formation energy is relative to bcc Cs, fcc Ac, α-Np and orthorhombic S₈.", "Our list of phases has no other structure of this formula, so none was compared.", "A partly filled 5f shell has several states in r²SCAN, and a calculation can end in one that is up to 0.1 eV per atom above the lowest, with another gap and another ranking of the magnetic orders.", "The moments on neptunium are the spins alone, without the orbital moment, which opposes the spin and is usually as large or larger. The real moments on neptunium, and their order, may be quite different, or they may vanish.", "Actinium and neptunium have no stable isotopes, so this crystal is radioactive.", "With spin–orbit coupling a gap in r²SCAN+rVV10 is usually too narrow, so it needn't be nearer the real one than the gap without.", "r²SCAN+rVV10 can choose the wrong magnetic order, or give one to a crystal that really has none."], "values": {"formation_energy_eV_per_atom": -2.096, "energy_above_hull_meV_per_atom": 7, "cohesive_energy_eV_per_atom": 4.88, "band_gap_eV": 1.23, "gap_is_direct": true, "least_direct_gap_eV": 1.23, "density_g_per_cm3": 5.34, "volume_Å3_per_atom": 33.22, "magnetic_order": "antiferromagnetic", "kind_of_order_is_decided_in_this_method": true, "net_moment_μB_per_formula_unit": 0.0, "formation_energy_with_spin_orbit_eV_per_atom": -2.078, "band_gap_with_spin_orbit_eV": 0.98, "dimensions_of_bonding": 3, "is_polar": false, "nearest_neighbours_Å": {"Np–S": 2.87, "Ac–S": 3.0, "Cs–S": 3.51}, "neighbours": {"Cs1": "6 S (4 at 3.51 and 2 at 3.61 Å) [CsS₆ octahedron, angles 73 to 107°]", "Cs2": "6 S (4 at 3.51 and 2 at 3.60 Å) [CsS₆ octahedron, angles 73 to 105°]", "Ac": "6 S at 3.00 Å [AcS₆ octahedron, angles 81 to 96°]", "Np": "6 S at 2.87 Å [NpS₆ octahedron, angles 86 to 94°]", "S1": "1 Np at 2.87 Å, 2 Ac at 3.00 Å and 3 Cs (2 at 3.51 and 1 at 3.61 Å)", "S2": "1 Np at 2.87 Å, 2 Ac at 3.00 Å and 3 Cs (2 at 3.51 and 1 at 3.60 Å)"}, "lowest_mixture_of_other_formulas": [{"formula": "CsAcS2", "space_group": "P6_3/mmc", "share_of_atoms": 0.667, "formation_energy_eV_per_atom": -2.192, "structure_is_by_analogy": true}, {"formula": "CsNpS2", "space_group": "P6_3/mmc", "share_of_atoms": 0.333, "formation_energy_eV_per_atom": -1.926, "structure_is_from": "Alexandria"}], "energy_above_that_mixture_meV_per_atom": 7}, "structure": {"cell": {"a": 7.564, "b": 13.099, "c": 8.432, "beta": 107.4}, "sites": [["Cs", "2a", 0, 0, 0], ["Cs", "4g", 0, 0.3317, 0], ["Ac", "4h", 0, 0.1665, 0.5], ["Np", "2d", 0, 0.5, 0.5], ["S", "4i", 0.2442, 0, 0.692], ["S", "8j", 0.2236, 0.34, 0.691]], "relaxed_in": "r²SCAN+rVV10", "before_relaxation": {"source": "a calculated one from the Alexandria database", "space_group": "C2/m", "cell": {"a": 7.612, "b": 13.182, "c": 8.487, "beta": 107.41}, "sites": [["Cs", "2a", 0, 0, 0], ["Cs", "4g", 0, 0.3321, 0], ["Ac", "4h", 0, 0.1666, 0.5], ["Np", "2d", 0, 0.5, 0.5], ["S", "4i", 0.2448, 0, 0.6886], ["S", "8j", 0.2217, 0.3409, 0.6879]]}}, "notes_on_the_results": {"notes": ["Through its 6 S, Ac shares edges with 3 Ac and 3 Np. Through its 6 S, Np shares edges with 6 Ac. That count leaves out Cs.", "The spins lie 7.6 Å or more apart and hardly couple, so they would be paramagnetic at all but the lowest temperatures.", "Its gap is called direct or indirect in the zone of the magnetic cell, which is twice as large as the crystal's primitive cell and folds its bands. r²SCAN puts the filled 5f levels of neptunium too high and the empty ones too low, so the real gap may be much wider than r²SCAN's."]}, "run_times": {"relaxation_and_ground_state": ["The learned potential PET-OMat, first guess at the structure, which DFT may not use (12 atoms): 9 s on 4 vCPUs (AMD EPYC).", "r²SCAN+rVV10 single point, 6 runs (12 atoms, spin-polarised): from 1.9 min (24 k-points, light settings) to 13 min (3×3×3 k-mesh) on 4 vCPUs (Intel Xeon), summing to 25 min.", "r²SCAN+rVV10 single point, 8 runs (spin-polarised): from 33 s (24 atoms, 12 k-points, light settings) to 23 min (24 atoms, 48 k-points) on 16 vCPUs (Intel Xeon), summing to 47 min.", "r²SCAN+rVV10 single point, 2 runs (24 atoms, 60 k-points, spin-polarised): 14 to 16 min each on 32 vCPUs (Intel Xeon).", "r²SCAN+rVV10 relaxation, with its SCF unconverged, 2 runs (spin-polarised): 2.0 min (12 atoms, 3×3×3 k-mesh) and 5.3 min (24 atoms, 18 k-points) on 16 vCPUs (Intel Xeon).", "r²SCAN+rVV10 relaxation (12 atoms, 3×3×3 k-mesh, spin-polarised, 6 steps): 9.4 min on 16 vCPUs (Intel Xeon).", "r²SCAN+rVV10 relaxation (24 atoms, 18 k-points, spin-polarised, 2 steps): 10 min on 32 vCPUs (Intel Xeon).", "r²SCAN+rVV10 single point with band energies, 3 runs (24 atoms, spin-polarised): from 8.6 min (12 k-points, bands at 11 k-points) to 30 min (48 k-points, bands at 53 k-points) on 16 vCPUs (Intel Xeon), summing to 57 min.", "r²SCAN+rVV10+SOC single point with band energies, 2 runs (24 atoms, 12 k-points): 33 min (bands at 11 k-points) and 3.8 h (with a search for the band edges over many further k-points) on 16 vCPUs (Intel Xeon).", "Together these used 124 vCPU-hours."]}}